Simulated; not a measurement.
{"formula": "RbRuBrCl6", "space_group": "P1", "property": "magnetic ground state among collinear orders", "method": {"name": "r²SCAN+rVV10", "program": "dft", "known_error": "On insulators without a U in our tests, it told rightly whether a magnet has a net moment or is an antiferromagnet in 124 of 135, missed measured ordered moments by 0.4 μB on average, and gave an order to 9 of 22 that really have none. Its competing phases and elements may have used any of our builds. Put on one zero, their energies agreed within 0.13 meV per atom in nine of ten, but about one magnetic run in fifty ended in another state."}, "notes": ["The moments are spins alone, and a site's is that within a sphere whose radius is about 0.4 of its atom's shortest bond. That holds only a third to three quarters of a 4d or 5d ion's spin.", "A label such as Cl1 counts that element's sites, in the structure's order.", "Without a U, the gap in r²SCAN+rVV10 of a compound with moments on an open d shell can be several times too narrow."], "caution": "Some of these results are doubtful; see the notes after them.", "structure": {"cell": {"a": 6.88, "b": 6.951, "c": 6.731, "alpha": 68.05, "beta": 59.77, "gamma": 74.29}, "sites": [["Rb", "1a", 0, 0, 0], ["Ru", "1a", 0.3029, 0.3166, 0.1737], ["Br", "1a", 0.5485, 0.8231, 0.6122], ["Cl", "1a", 0.0086, 0.1231, 0.4734], ["Cl", "1a", 0.1104, 0.4587, 0.946], ["Cl", "1a", 0.1688, 0.5872, 0.338], ["Cl", "1a", 0.4799, 0.0363, 0.0226], ["Cl", "1a", 0.5107, 0.1947, 0.4059], ["Cl", "1a", 0.627, 0.4875, 0.8544]], "relaxed_in": "r²SCAN+rVV10", "starting_structure": "a calculated one from the Alexandria database"}, "values": {"magnetic_order": "antiferromagnetic", "kind_of_order_is_decided_in_this_method": true, "net_moment_μB_per_formula_unit": 0.0, "site_moments_μB": {"Ru": [1.27, -1.27], "Cl1": [0.04, -0.04], "Cl2": [0.04, -0.04], "Cl3": [0.13, -0.13], "Cl4": [0.1, -0.1]}, "list_of_orders": [{"order": "the ground state's order (spins opposed in all of the Ru–Ru pairs at 6.73 Å, all at 6.78 Å and all at 6.95 Å)", "energy_meV_per_magnetic_atom": -3.4}, {"order": "spins opposed in all of the Ru–Ru pairs at 6.73 Å, none at 6.78 Å and all at 6.95 Å", "energy_meV_per_magnetic_atom": -2.2}, {"order": "spins opposed in none of the Ru–Ru pairs at 6.73 Å, all at 6.78 Å and none at 6.95 Å", "energy_meV_per_magnetic_atom": -1.1}, {"order": "spins opposed in none of the Ru–Ru pairs at 6.73 Å, all at 6.78 Å and all at 6.95 Å", "energy_meV_per_magnetic_atom": -0.7}, {"order": "parallel spins", "energy_meV_per_magnetic_atom": 0}]}, "ground_state": {"method": "r²SCAN+rVV10", "program": "dft", "energy_above_hull_meV_per_atom": 55}, "notes_on_the_results": {"notes": ["By their coarse meshes of k-points, the list's energies can be several meV off.", "The crystal's relaxation moved far from the starting structure.", "Spins are opposed in all of the Ru–Ru pairs at 6.73 Å and in all at 6.78 Å. The spins form alternating (011) layers, 5.0 Å apart. With its spins parallel, the net moment is 2.00 μB per formula unit, which counts the spin outside the spheres too.", "This is the lowest state found from 13 collinear starts. The list's distances and energies, per Ru, are from rougher runs with fewer k-points, on the structure relaxed from parallel spins. With the full k-points, and relaxed only where that promised a gain, this state lies 3.4 meV per Ru below parallel spins. Relaxing this order promised next to no gain, so its structure is the one to which the parallel start relaxed. The list leaves out further states, from +0.5 up.", "The ground state leaves out spin–orbit coupling, which is strong on Ru, and can change or remove the moments, and with them the order and any gap."]}}